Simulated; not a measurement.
{"formula": "MgHfRhIr", "space_group": "F-43m", "property": "optical response and colour of a metal", "method": {"name": "r²SCAN", "program": "dft", "known_error": "In our tests on 21 metals, its reflectance near 633 nm missed the measured one by 4 percentage points in the median, but by 19 to 28 in copper, TiN and AuAl₂, and in an earlier test by 38 in VN."}, "notes": ["The spectrum is that of independent particles, without local fields or spin–orbit coupling. The free electrons' damping isn't calculated, but taken as 0.1 eV. The transitions between bands are smeared by 0.1 eV, and their lifetimes, which would smooth peaks and dips, are left out.", "A reflectance is a flat surface's at normal incidence, and the colour is that of its mirror reflection in daylight. They and ε are means over polarisations. The film is free-standing and has that mean ε, and the sunlight is AM1.5G. The sphere is far smaller than the wavelength, and a value for a range is a mean over photon energy. The dip is the lowest clear local minimum from 390 to 750 nm, and its place is only rough.", "The lowest plasmon is taken as the first energy at which ε₁ rises through zero with an ε₂ under 2, or under 5 if that zero is sharp. The strongest peak of energy loss can lie far higher. Over 8 eV ε₁ often grazes zero, so the plasmon can be many eV wide, and another zero could have counted. Its energy hasn't been tested against measurement."], "structure": {"cell": {"a": 6.34}, "sites": [["Mg", "4a", 0, 0, 0], ["Hf", "4b", 0.5, 0.5, 0.5], ["Rh", "4c", 0.25, 0.25, 0.25], ["Ir", "4d", 0.75, 0.75, 0.75]], "relaxed_in": "r²SCAN", "starting_structure": "a calculated one from the Open Quantum Materials Database"}, "values": {"unscreened_plasma_energy_of_free_electrons_eV": 2.57, "lowest_plasmon_eV": 16.29, "interband_onset_eV": null, "reflectance_percent": {"450 nm": 36, "550 nm": 48, "633 nm": 59, "650 nm": 62}, "permittivity_at_633_nm": {"ε1": -6.3, "ε2": 11}, "dip_in_reflectance": {"wavelength_nm": 430, "reflectance_percent": 29}, "interband_ε2": {"0.5 eV": 121, "0.75 eV": 78, "1 eV": 55, "1.25 eV": 37, "1.5 eV": 24, "2 eV": 10, "3 eV": 8.3, "5 eV": 12}, "plasmonic_quality_−ε1/ε2_at_633_nm": 0.57, "colour_CIELAB": {"L*": 75, "a*": 0, "b*": 13, "C*": 13}, "sunlight_absorbed_by_an_opaque_piece_percent": 40, "daylight_through_a_10_nm_film_percent": 36, "absorption_of_a_small_sphere_in_water_um2_per_um3": {"400 to 700 nm": 21, "700 to 1350 nm": 4.4}, "mean_interband_ε2_from_800_to_2500_nm": 58}, "ground_state": {"method": "r²SCAN", "program": "dft", "energy_above_hull_meV_per_atom": 0, "magnetic_order": "none"}, "notes_on_the_results": {"notes": ["The mean ε₁ first rises through zero at 0.17 eV, but with an ε₂ of 247 that is too damped to count as a plasmon. The lowest zero that is sharp, or has little loss, is the plasmon at 16.29 eV.", "Up to 8 eV, the mean ε₂ of the transitions between bands has local peaks of 15 at 4.3 eV and 14 at 5.2 eV. It is already over 1 at 0.3 eV, the lowest energy that is looked at, so no onset is given. A clear window, in which it stays under 1 just above the plasmon, is looked for only where the plasmon lies under 5 eV.", "Between 0.5 and 5 eV, a small sphere of it in water absorbs with its most prominent peak at 2.72 eV, where its cross-section for each volume is 31 μm² per μm³ and ε is −0.06 + 7.9i. The sphere's plasmon needs ε₁ near −3.5 and a small ε₂."]}, "run_times": {"this_property": ["r²SCAN single point with independent-particle optics (4 atoms, 1,024 k-points, 35 empty bands, k·p interpolation between the k-points): 7.9 min on 4 vCPUs (AMD EPYC)."]}}